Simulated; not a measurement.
{"formula": "RbPbClF2", "space_group": "Cmcm", "property": "Bader charges", "method": {"name": "r²SCAN, with Bader's analysis of the density", "program": "our DFT code", "known_error": "In our tests on over 100 crystals, our DFT code's and VASP's mean charges of an element differed by 0.01 e in the median, and by about 0.3 e at most, in perchlorates, where our DFT code's match a calculation with all the electrons."}, "notes": ["A Bader charge is not an oxidation state: in a salt it's usually smaller, and in an alloy it also counts how the atoms share the space.", "Our own script averages the atoms' charges, and gives any maximum of the density on a bond between two like atoms of a non-metal or metalloid to those atoms.", "The values leave out spin–orbit coupling.", "The remaining notes are on the crystal's structure and ground state.", "Without spin–orbit coupling, the gap in r²SCAN of a halide of Tl or Pb is typically about 10% too narrow.", "With spin–orbit coupling a gap in r²SCAN is usually too narrow, so it needn't be nearer the real one than the gap without."], "values": {"mean_charges_e": {"Rb": 0.88, "Pb": 1.52, "Cl": -0.82, "F": -0.79}, "mean_basin_volumes_Å3": {"Rb": 24.9, "Pb": 24.3, "Cl": 35.6, "F": 15.3}}, "structure": {"cell": {"a": 6.081, "b": 13.311, "c": 5.716}, "sites": [["Rb", "4c", 0, 0.1243, 0.25], ["Pb", "4c", 0, 0.4028, 0.25], ["Cl", "4c", 0, 0.7474, 0.25], ["F", "8e", 0.2832, 0, 0]], "relaxed_in": "r²SCAN", "starting_structure": "a calculated one from the Open Quantum Materials Database"}, "ground_state": {"method": "r²SCAN", "program": "our DFT code", "energy_above_hull_meV_per_atom": 11, "magnetic_order": "none"}, "run_times": {"this_property": ["Our DFT code, r²SCAN single point with Bader charges (10 atoms, 160 k-points): 7 s on 4 vCPUs (AMD EPYC)."]}}